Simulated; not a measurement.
{"formula": "TlCoPuS3", "space_group": "P2_1/m", "property": "band gap", "method": {"name": "HSE06, without phonons or spin–orbit coupling", "program": "dft", "known_error": "We have no test on such magnets, and in our tests on four magnetic dioxides of actinides HSE06 missed the measured gap by 0.3 eV on average."}, "notes": ["Whether the gap is direct is judged in the zone of the magnetic cell, which is twice as large as the crystal's primitive cell and folds its bands.", "HSE06 can open a false gap in a magnetic chalcogenide, pnictide or intermetallic compound of V, Cr, Fe, Co or Ni that is really a metal, or make a real gap far too wide: in one of our tests three times the measured one.", "Spin–orbit coupling, which is left out, splits a partly filled f shell, and may change this gap markedly.", "The remaining notes are on the crystal's structure and ground state.", "A partly filled 5f shell has several states in r²SCAN, and a calculation can end in one that is up to 0.1 eV per atom above the lowest, with another gap and another ranking of the magnetic orders.", "r²SCAN puts the filled 5f levels of plutonium too high and the empty ones too low, so the real gap may be much wider than r²SCAN's.", "r²SCAN can choose the wrong magnetic order, or give one to a crystal that really has none."], "caution": "The crystal's structure or ground state is in some doubt; see the notes after the results.", "structure": {"cell": {"a": 8.779, "b": 4.002, "c": 9.102, "beta": 107.24}, "sites": [["Tl", "2e", 0.1929, 0.25, 0.2136], ["Co", "2e", 0.0857, 0.25, 0.5815], ["Pu", "2e", 0.6753, 0.25, 0.159], ["S", "2e", 0.1176, 0.25, 0.8486], ["S", "2e", 0.5425, 0.25, 0.8432], ["S", "2e", 0.8163, 0.25, 0.4742]], "relaxed_in": "r²SCAN", "starting_structure": "a calculated one from the Alexandria database"}, "values": {"band_gap_eV": 1.48, "gap_type": "indirect", "least_direct_gap_eV": 1.56, "band_gap_with_spin_orbit_eV": null}, "ground_state": {"method": "r²SCAN", "program": "dft", "energy_above_hull_meV_per_atom": 55, "band_gap_eV": 0.08, "band_gap_with_spin_orbit_eV": 0.09, "magnetic_order": "antiferromagnetic"}, "notes_on_the_results": {"notes": ["HSE06 with spin–orbit coupling isn't set up here for magnets. The change that the coupling makes in r²SCAN would leave a gap of 1.48 eV, but what it does to this partly filled shell there needn't hold in HSE06.", "The remaining notes are on the crystal's structure and ground state.", "The ground state's moments on plutonium are the spins alone, without the orbital moments that spin–orbit coupling brings. The real moments on plutonium, and their order, may be quite different, or they may vanish.", "In its magnetic order, a distortion strains the crystal by up to 0.4% and shifts atoms by up to 0.02 Å, which is averaged out in the structure that is given."]}, "run_times": {"this_property": ["HSE06 single point with band energies, 2 runs (24 atoms, 18 k-points, bands at 7 k-points, spin-polarised): 23 to 40 min each on 32 vCPUs (Intel Xeon).", "PBEsol+U single point, 2 runs (24 atoms, 8 k-points, spin-polarised): 64 s to 5.8 min each on 4 vCPUs (Intel Xeon).", "PBEsol+U search for the lowest filling of the orbitals (24 atoms, 8 k-points, spin-polarised, light settings): 6.6 min on 4 vCPUs (Intel Xeon).", "Together these used 34 vCPU-hours."]}}